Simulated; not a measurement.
{"formula": "CaCo3Si2", "space_group": "P6/mmm", "property": "plasma frequency and Fermi velocity", "method": {"name": "r²SCAN", "program": "The DFT code and BoltzTraP2 26.3.1", "known_error": "In our tests on 28 metals, its plasma frequencies missed the measured ones by 13% in the median and were mostly too high, most of all in the magnets Fe and FeSn, at 1.7 and 2.6 times the measured."}, "notes": ["BoltzTraP2 interpolated the bands from 3936 irreducible k-points. The sums over the Fermi surface are at 300 K, without spin–orbit coupling, averaged over magnetic domains. The plasma frequency is Drude's, unscreened. All electrons are taken to have one mean free path λ, which isn't calculated. Correlations that make electrons heavier are left out.", "These are the figures of the magnetic order that is given, and can change much with that order.", "The remaining notes are on the crystal's structure and ground state.", "r²SCAN puts the magnetic metals Cr, Fe and Co too low in energy beside many of their compounds, so one that has been made can seem unstable, most of all where that element is among its competing phases.", "r²SCAN can give a metal moments that are too large, or that the real one lacks, and can choose the wrong order."], "caution": "The crystal's structure or ground state is in some doubt; see the notes after the results.", "structure": {"cell": {"a": 5.172, "c": 3.512}, "sites": [["Ca", "1a", 0, 0, 0], ["Co", "3g", 0.5, 0, 0.5], ["Si", "2c", "1/3", "2/3", 0]], "relaxed_in": "r²SCAN", "starting_structure": "a calculated one from the Alexandria database"}, "values": {"plasma_frequency_eV": 4.01, "rms_fermi_velocity_1e5_m_per_s": 4.34, "resistivity_times_mean_free_path_1e-16_ohm_m2": 14.4, "lowest_plasma_frequency_eV": 2.52, "highest_plasma_frequency_eV": 5.96, "resistivity_times_mean_free_path_along_best_axis_1e-16_ohm_m2": 7.35, "resistivity_times_mean_free_path_along_worst_axis_1e-16_ohm_m2": 27.8}, "ground_state": {"method": "r²SCAN", "program": "dft", "energy_above_hull_meV_per_atom": 86, "magnetic_order": "antiferromagnetic"}, "notes_on_the_results": {"notes": ["The plasma frequency is 2.52 eV in the ab plane and 5.96 along c, with a root mean square of 4.01. On their own k-mesh, these sums have 0.44 states per eV and atom at the Fermi level.", "The resistivity times λ is 27.8 × 10⁻¹⁶ Ω m² in the ab plane and 7.35 along c, with a harmonic mean of 14.4.", "The remaining notes are on the crystal's structure and ground state.", "In its magnetic order, a distortion strains the crystal by up to 0.9%, which is averaged out in the structure that is given."]}, "run_times": {"this_property": ["r²SCAN single point with band energies, 17 runs (12 atoms, 700 k-points, spin-polarised): from 21 s (bands at 90 k-points) to 49 s (bands at 320 k-points) on 16 vCPUs (AMD EPYC), summing to 11 min.", "BoltzTraP2, band interpolation and Boltzmann transport, 4 runs (12 atoms, 18 bands): from 5 s (90 irreducible k-points) to 15 s (1,456 irreducible k-points) on 4 vCPUs (AMD EPYC), summing to 32 s.", "BoltzTraP2, band interpolation and Boltzmann transport (12 atoms, 18 bands, 3,936 irreducible k-points): 68 s on 32 vCPUs (AMD EPYC).", "Together these used 3.6 vCPU-hours."]}}